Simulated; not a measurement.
{"material": "amorphous Al₆₅Na₃₅ oxide", "nominal_atomic_percent": {"Al": 30.23, "Na": 16.28, "O": 53.49}, "how_its_cells_were_made": "The learned potential PET-MAD-S 1.6 cooled 6 melts of about 100 atoms (starting temperature 3400 to 3700 K) at 75 to 81 K/ps, with its pressure corrected to DFT's, to 45% of their starting temperature, and then to 300 K in a few ps. VASP, in r²SCAN+rVV10 without spin, then relaxed each glass's atoms and volume at 0 K. Springs kept the hot anions from pairing. So fast a quench leaves more disorder than a real glass has, and the composition may really crystallise or unmix.", "cell": "Number 6 of 6. One cell's values scatter about the glass's.", "atoms_in_the_cell": {"Al": 30, "Na": 16, "O": 53}, "structure": {"method": "A learned potential's quench, last relaxed in r²SCAN+rVV10 by our DFT code.", "cubic_cell_side_angstrom": 10.831, "positions_angstrom": {"Al": [[0.41, 6.52, 3.03], [5.63, 3.35, 9.91], [2.5, 1.43, 0.83], [6.18, 6.39, 9.12], [5.49, 0.13, 1.63], [9.25, 7.64, 1.78], [9.11, 0.19, 4.14], [3.12, 6.53, 2.9], [9.17, 6.25, 7.79], [4.53, 8.18, 0.62], [8.07, 1.52, 0.01], [1.62, 3.79, 2.16], [2.06, 6.99, 5.61], [2.46, 9.67, 9.75], [4.02, 1.91, 3.48], [5.44, 4.21, 7.07], [8.58, 10.81, 8.33], [10.05, 8.51, 9.5], [9.28, 4.62, 2.94], [10.36, 1.81, 1.78], [1.18, 7.43, 8.27], [10.01, 1.55, 6.03], [6.94, 8.87, 3.49], [3.13, 4.26, 4.99], [3.94, 7.94, 7.81], [0.17, 4.53, 5.74], [6.52, 1.81, 8.13], [7.52, 6.3, 5.26], [4.98, 6.66, 5.22], [6.45, 2.99, 1.92]], "Na": [[3.68, 9.58, 3.9], [7.22, 3.34, 4.79], [1.39, 1.28, 4.25], [6.32, 0.7, 5.05], [8.75, 3.4, 8.03], [3.56, 1.46, 6.99], [7.24, 8.85, 6.75], [5.34, 10.38, 9.15], [0.55, 10.02, 7.1], [3.27, 5.4, 10.33], [7.39, 8.95, 0.07], [9.98, 8.45, 5.2], [8.98, 4.62, 0.02], [6.31, 6.01, 1.87], [0.29, 9.82, 1.66], [0.45, 1.77, 9.49]], "O": [[6.97, 0.24, 7.56], [8.03, 3.7, 1.99], [4.35, 7.5, 2.25], [4.02, 5.61, 4.16], [8.08, 9.67, 4.54], [10.45, 6.87, 8.87], [4.96, 2.01, 8.92], [10.72, 3.42, 2.49], [9.69, 2.15, 0.19], [9.99, 4.87, 7.1], [8.0, 5.25, 4.02], [1.85, 5.23, 5.75], [6.71, 1.37, 1.17], [2.28, 3.19, 0.65], [10.59, 5.33, 4.2], [5.78, 10.14, 3.14], [4.03, 3.61, 6.28], [9.8, 5.94, 1.8], [5.64, 7.65, 8.01], [0.9, 9.03, 9.15], [3.64, 0.85, 4.77], [1.15, 1.09, 1.9], [3.44, 9.56, 8.26], [9.17, 9.2, 8.16], [0.37, 2.79, 5.75], [2.72, 3.25, 3.56], [6.34, 7.58, 4.62], [2.91, 8.5, 0.11], [9.41, 0.54, 2.48], [9.6, 8.47, 0.3], [10.45, 8.1, 2.96], [1.92, 7.36, 3.91], [10.57, 0.05, 5.21], [5.55, 6.96, 10.65], [8.12, 0.04, 9.99], [8.56, 1.63, 5.04], [8.55, 7.07, 6.37], [5.51, 3.87, 0.71], [0.94, 7.84, 6.59], [6.71, 3.03, 6.94], [5.35, 9.73, 0.43], [9.74, 1.21, 7.75], [1.82, 5.58, 2.16], [5.61, 2.64, 3.42], [2.27, 0.51, 10.2], [3.72, 7.59, 6.01], [6.05, 5.55, 6.07], [2.76, 6.79, 8.46], [7.59, 7.96, 2.16], [7.88, 5.93, 8.96], [5.35, 4.77, 8.79], [3.95, 1.07, 1.85], [7.32, 2.65, 9.6]]}}, "density": {"method": "The volume that VASP's r²SCAN+rVV10 gave after the learned potential's quench.", "known_error": "It was 4% from the measured density (root mean square) in 45 oxide glasses and dense films.", "g_per_cm3": 2.65}, "thermal_conductivity": {"method": "Calculated by the harmonic theory of Allen and Feldman, in r²SCAN+rVV10 without spin, by our plane-wave PAW DFT code. That relaxed the cell's atoms again at its volume, to 0.003 eV/Å, and found its force constants by perturbation theory, at 500 eV and Γ. They were interpolated to 4×4×4 wavevectors, with the long-ranged forces of the Born charges. A mode's diffusivity sums its couplings to the others by the heat flux, and we gave that sum's delta function a Gaussian's standard deviation of 1.2 meV, which is four spacings of the lower half of the modes. The modes have Bose–Einstein statistics, and the structure is frozen at every temperature. Anharmonicity, the long free paths of sound waves, any electrons' heat and a film's interfaces are left out.", "known_error": "It usually reads low, and it failed its check on films. For about 55 bulk oxide glasses at room temperature, it gave a median 0.8 of the measured value, and 0.65 to 1.1 for eight in ten. About a quarter of those were measured as diffusivities, which we multiplied by our own heat capacities. For 19 oxide and nitride films the median was 0.8 too, but that range was 0.5 to 1.6, and it predicted the changes between one laboratory's films no better than assuming none. In–Zn and In–Ga–Zn oxides read 0.45 to 0.75, and no oxide of Hf or Zr could be checked. Other temperatures are nearly unchecked, and the cold values can be much lower still, as Si₃N₄'s was at 100 K.", "at_300_k_w_per_m_k": 1.03, "along_x_y_and_z_at_300_k_w_per_m_k": [1.08, 1.0, 1.0], "by_temperature_w_per_m_k": {"100 K": 0.488, "150 K": 0.701, "200 K": 0.848, "250 K": 0.954, "300 K": 1.03, "400 K": 1.13, "500 K": 1.19, "600 K": 1.22}}, "dielectric_response": {"method": "Perturbation theory in r²SCAN+rVV10 by our DFT code, on a shifted 2×2×2 mesh, with the ions' part from the harmonic modes at Γ. One soft mode can dominate that part in a cell.", "known_error": "These weren't themselves checked against measurements. In 356 oxide cells both constants were a median 2% above those of a method in VASP, whose static constant erred by about 25% against measured oxides. That one was 1.6 to 1.8 times too high for five of nine films with much La or Zr, and only 0.4 to 0.6 of the four highest measured constants, those of Nb₂O₅, SrTa₂O₆, LaLuO₃ and a bismuth borate.", "electronic_dielectric_constant": 2.49, "static_dielectric_constant": 7.62, "mean_born_charges_e": {"Al": 2.46, "Na": 1.06, "O": -1.71}}, "run_times": ["r²SCAN+rVV10 relaxation, perturbation theory with a field and Allen–Feldman sums in our DFT code (99 atoms): 359 s on 16 vCPUs (AMD EPYC)."]}